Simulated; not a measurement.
{"formula": "La12Ga5Sn", "space_group": "Immm", "property": "relaxed structure and formation energy", "method": {"name": "r²SCAN", "program": "dft", "known_error": "On alloys and other crystals with few anions or none in our tests, it missed measured formation enthalpies by 0.05 eV per atom and volumes by 1.5% on average. Its competing phases and elements may have used any of our builds. Put on one zero, their energies agreed within 0.13 meV per atom in nine of ten, but about one magnetic run in fifty ended in another state."}, "notes": ["A learned potential took the relaxation's first steps, and DFT finished it. No distortion of lower symmetry was looked for, except any that an order of spins or orbitals brings, so the crystal may be unstable against one.", "The values with spin–orbit coupling rest on a further run, with no atom moved. All the others leave it out.", "The hull is built from a list of measured and predicted phases of these elements, in the same method. Most of those were relaxed by a learned potential and then loosely by DFT, which in a few left the potential's cell as it was.", "The states at the Fermi level are averaged over about 0.1 eV.", "A label such as La1 counts that element's sites, in the structure's order.", "The formation energy is relative to double hcp La, α-Ga and grey Sn.", "Our list of phases has no other structure of this formula, so none was compared.", "r²SCAN puts grey tin, the reference for Sn, about 0.1 eV per atom too far below white tin, the metal (against the real difference in Mehl et al., arXiv:2010.07168). So a metal's formation energy can be about 0.1 eV too high for each Sn atom, as our fit to measured intermetallics also finds, with a wide scatter. That changes its energy above the hull only where elemental Sn is a competing phase."], "values": {"formation_energy_eV_per_atom": -0.504, "energy_above_hull_meV_per_atom": 39, "cohesive_energy_eV_per_atom": 4.09, "band_gap_eV": 0.0, "states_at_fermi_level_per_eV_per_atom": 0.82, "unenhanced_sommerfeld_coefficient_mJ_per_K2_per_mol_of_atoms": 1.93, "density_g_per_cm3": 6.1, "volume_Å3_per_atom": 32.28, "magnetic_order": "none", "formation_energy_with_spin_orbit_eV_per_atom": -0.505, "band_gap_with_spin_orbit_eV": 0.0, "states_at_fermi_level_with_spin_orbit_per_eV_per_atom": 0.82, "dimensions_of_bonding": 3, "is_polar": false, "nearest_neighbours_Å": {"Ga–Ga": 2.58, "La–Ga": 3.07, "La–Sn": 3.54}, "neighbours": {"La1": "3 Ga (1 at 3.09, 1 at 3.25 and 1 at 3.61 Å), 1 Sn at 3.66 Å and 8 La at 3.71 to 4.01 Å", "La2": "3 Ga (1 at 3.07 and 2 at 3.15 Å), 1 Sn at 3.54 Å and 10 La at 3.76 to 4.11 Å", "La3": "4 Ga (2 at 3.20, 1 at 3.29 and 1 at 3.41 Å), 9 La at 3.67 to 4.02 Å and 1 Sn at 4.11 Å", "Ga1": "8 La (4 at 3.25 and 4 at 3.29 Å) [cube]", "Ga2": "1 Ga at 2.74 Å and 8 La (2 at 3.09, 4 at 3.15 and 2 at 3.41 Å)", "Ga3": "1 Ga at 2.58 Å and 8 La (2 at 3.07, 4 at 3.20 and 2 at 3.61 Å)", "Sn": "12 La (4 at 3.54, 4 at 3.66 and 4 at 4.11 Å) [icosahedron]"}, "lowest_mixture_of_other_formulas": [{"formula": "La5Ga2Sn", "space_group": "I4/mcm", "share_of_atoms": 0.444, "formation_energy_eV_per_atom": -0.658, "structure_is_from": "Alexandria"}, {"formula": "La3Ga", "space_group": "P2_1/c", "share_of_atoms": 0.333, "formation_energy_eV_per_atom": -0.38, "structure_is_from": "our own calculations"}, {"formula": "La5Ga3", "space_group": "P4/ncc", "share_of_atoms": 0.222, "formation_energy_eV_per_atom": -0.557, "structure_is_from": "the Materials Project"}], "energy_above_that_mixture_meV_per_atom": 39}, "structure": {"cell": {"a": 10.026, "b": 10.497, "c": 11.042}, "sites": [["La", "8l", 0, 0.1974, 0.227], ["La", "8m", 0.2948, 0, 0.323], ["La", "8n", 0.2721, 0.1746, 0], ["Ga", "2a", 0, 0, 0], ["Ga", "4g", 0, 0.3693, 0], ["Ga", "4j", 0.5, 0, 0.1168], ["Sn", "2c", 0.5, 0.5, 0]], "relaxed_in": "r²SCAN", "before_relaxation": {"source": "a calculated one from the Alexandria database", "space_group": "Immm", "cell": {"a": 10.109, "b": 10.208, "c": 11.073}, "sites": [["La", "8l", 0, 0.196, 0.2382], ["La", "8m", 0.2926, 0, 0.3242], ["La", "8n", 0.2741, 0.1785, 0], ["Ga", "2a", 0, 0, 0], ["Ga", "4g", 0, 0.3582, 0], ["Ga", "4j", 0.5, 0, 0.119], ["Sn", "2c", 0.5, 0.5, 0]]}}, "notes_on_the_results": {"notes": ["No lower state came from starting with parallel or opposed spins."]}, "run_times": {"relaxation_and_ground_state": ["The learned potential PET-MAD, first guess at the structure, which DFT may not use (18 atoms): 17 s on 4 vCPUs (AMD EPYC).", "r²SCAN single point, 3 runs (18 atoms): from 63 s (4×4×4 k-mesh, light settings) to 2.3 min (16 k-points, spin-polarised) on 4 vCPUs (Intel Xeon), summing to 4.4 min.", "r²SCAN single point, 15 runs: from 16 s (18 atoms, 192 k-points) to 2.0 min (36 atoms, 32 k-points, spin-polarised, light settings) on 16 vCPUs, summing to 14 min.", "r²SCAN relaxation (18 atoms, 72 k-points, 8 steps): 41 s on 16 vCPUs (Intel Xeon).", "r²SCAN single point with band energies (18 atoms, 96 k-points, bands at 90 k-points): 60 s on 16 vCPUs (Intel Xeon).", "r²SCAN single point with density of states (18 atoms, 32 k-points, 256-point k-mesh for the density of states): 30 s on 16 vCPUs (Intel Xeon).", "r²SCAN+SOC single point with density of states (18 atoms, 32 k-points, 256-point k-mesh for the density of states): 1.8 min on 16 vCPUs (Intel Xeon).", "Together these used 5.2 vCPU-hours."]}}